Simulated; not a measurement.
{"formula": "La2NiP2", "space_group": "P6_3/mmc", "property": "electric field gradients and quadrupole couplings", "method": {"name": "r²SCAN", "program": "our DFT code", "known_error": "In our tests on 74 crystals, 83 quadrupole couplings of various elements lay typically 10% from the measured ones, and within 25% four times in five, though small ones can be far off."}, "notes": ["The gradients are for atoms at rest. Vzz is the tensor's principal value of largest size. A coupling is the size of eQVzz/h, for the isotope's tabulated quadrupole moment Q (Stone, IAEA, INDC(NDS)-0833, 2021). A site's number counts its element's sites in the structure's order.", "The gradient at Ni is less sure than the known error says. In our repeats of gradients over 0.3 × 10²¹ V/m² that passed our other checks, our DFT code's and VASP's sizes differed by over a quarter at 17 of 48 sites of Ni and 12 of 44 of Ir, against 4% of all others."], "caution": "Some of these results are doubtful; see the notes after them.", "values": {"sites": {"La": {"Vzz_1e21_V_per_m2": -3.64, "asymmetry": 0.0, "Vzz_axis": "along c", "isotope": "139La", "quadrupole_coupling_size_MHz": 18.1, "highest_NQR_line_MHz": 3.88}, "Ni": {"Vzz_1e21_V_per_m2": 6.89, "asymmetry": 0.0, "isotope": "61Ni", "quadrupole_coupling_size_MHz": 27.0, "highest_NQR_line_MHz": 13.5}, "P1": {"Vzz_1e21_V_per_m2": 0.75, "asymmetry": 0.0}, "P2": {"Vzz_1e21_V_per_m2": -3.22, "asymmetry": 0.0}}}, "structure": {"cell": {"a": 4.121, "c": 15.273}, "sites": [["La", "4f", "1/3", "2/3", 0.6178], ["Ni", "2b", 0, 0, 0.25], ["P", "2a", 0, 0, 0], ["P", "2c", "1/3", "2/3", 0.25]], "relaxed_in": "r²SCAN", "starting_structure": "a calculated one from the Alexandria database"}, "ground_state": {"method": "r²SCAN", "program": "our DFT code", "energy_above_hull_meV_per_atom": 30, "magnetic_order": "none"}, "notes_on_the_results": {"notes": ["At Ni, P1 and P2, a coarser mesh of k-points may change the gradient by up to a quarter, or by 0.04 × 10²¹ V/m² where it is small."]}, "run_times": {"this_property": ["Our DFT code, r²SCAN single point with electric field gradients, 2 runs (10 atoms): 10 s (1,280 k-points) and 18 s (2,400 k-points) on 16 vCPUs (AMD EPYC)."]}}